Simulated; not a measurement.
{"formula": "Mn3GaVSe8", "space_group": "R3m", "property": "magnetic ground state among collinear orders", "method": {"name": "r²SCAN", "program": "dft", "known_error": "On metals of V to Ni other than oxides and halides in our tests, it told rightly whether a magnet has a net moment or is an antiferromagnet in 82 of 96, made strong magnets' net moments 14% too large on average, and gave moments to 13 of 22 that have no magnetic order. Its competing phases and elements may have used one too. Put on one zero, their energies agreed within 0.13 meV per atom in nine of ten, but about one magnetic run in fifty ended in another state."}, "notes": ["The moments are spins alone, and a site's is that within a sphere whose radius is about 0.4 of its atom's shortest bond.", "A label such as Se1 counts that element's sites, in the structure's order.", "Without a U, r²SCAN can turn an insulating sulfide or selenide with moments into a metal, as r²SCAN did GaV₄S₈ in our tests, though most such metals had no gap in HSE06 either.", "r²SCAN can give a metal moments that are too large, or that the real one lacks, and can choose the wrong order."], "caution": "Some of these results are doubtful; see the notes after them.", "structure": {"cell": {"a": 7.429, "c": 18.204}, "sites": [["Mn", "9b", 0.157, 0.843, 0], ["Ga", "3a", 0, 0, 0.5405], ["V", "3a", 0, 0, 0.156], ["Se", "3a", 0, 0, 0.4062], ["Se", "3a", 0, 0, 0.9204], ["Se", "9b", 0.1553, 0.8447, 0.2512], ["Se", "9b", 0.1744, 0.8256, 0.7457]], "relaxed_in": "r²SCAN", "starting_structure": "a calculated one, made by putting other elements into a structure from the Materials Project or the Crystallography Open Database and relaxing it with the learned potential PET-OMat"}, "values": {"magnetic_order": "antiferromagnetic", "kind_of_order_is_decided_in_this_method": true, "net_moment_μB_per_formula_unit": 0.0, "site_moments_μB": {"Mn": [3.71, -3.71], "V": [1.89, -1.89], "Se1": [0.07, -0.07], "Se2": [0.14, -0.14], "Se4": [0.2, -0.2]}, "list_of_orders": [{"order": "spins opposed in 1/3 of the Mn–V pairs at 3.33 Å, 2/3 of the Mn–Mn pairs at 3.96 Å and 1/3 of the Mn–V pairs at 3.99 Å", "energy_meV_per_magnetic_atom": -21}, {"order": "the ground state's order (spins opposed in none of the Mn–V pairs at 3.33 Å, none of the Mn–Mn pairs at 3.96 Å and all of the Mn–V pairs at 3.99 Å)", "energy_meV_per_magnetic_atom": -14.7}, {"order": "spins opposed in 2/3 of the Mn–V pairs at 3.33 Å, none of the Mn–Mn pairs at 3.96 Å and none of the Mn–V pairs at 3.99 Å", "energy_meV_per_magnetic_atom": -11.5}, {"order": "Mn opposed to V (spins opposed in all of the Mn–V pairs at 3.33 Å, none of the Mn–Mn pairs at 3.96 Å and all of the Mn–V pairs at 3.99 Å)", "energy_meV_per_magnetic_atom": 0}]}, "ground_state": {"method": "r²SCAN", "program": "dft", "energy_above_hull_meV_per_atom": 39}, "notes_on_the_results": {"notes": ["By their coarse meshes of k-points, the list's energies can be several meV off.", "The crystal's relaxation moved far from the starting structure.", "Spins are parallel out to 3.93 Å, and opposed in all of the Mn–V pairs at 3.95 Å. The spins form (001) layers 2.8 to 3.2 Å apart, two up and two down.", "This is the lowest state found from 18 collinear starts. The list's distances and energies, per Mn or V atom, are from rougher runs with fewer k-points, on the structure to which parallel spins first relaxed. With the two compared states relaxed and with the full k-points, this state lies 14.8 meV per Mn or V atom below the state that parallel spins led to. The order that is lowest in the list ends 4.5 meV per Mn or V atom above this one. Some spins of a parallel start turned over by themselves, so there is no relaxed parallel state to compare with. The list leaves out further states, from −4.5 up.", "The state that parallel spins led to gains 31 meV per Mn or V atom on leaving the crystal's symmetry, under which the electrons share a degenerate level's orbitals equally. That comes from filling some of those orbitals rather than others, together with the distortion, and mostly from the filling if the atoms hardly move. The comparison of the orders allows for it."]}}